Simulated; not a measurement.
{"formula": "NaBa5Pd2", "space_group": "Immm", "property": "magnetic ground state among collinear orders", "method": {"name": "r²SCAN", "program": "dft", "known_error": "On metals with no moment on V to Ni or in an f shell in our tests, it told rightly whether a magnet has a net moment or is an antiferromagnet in 4 of 7, gave moments to 7 of 18 that have no magnetic order, and made weak magnets' moments several times too large. Its competing phases and elements may have used any of our builds. Put on one zero, their energies agreed within 0.13 meV per atom in nine of ten, but about one magnetic run in fifty ended in another state."}, "notes": ["The moments are spins alone, and a site's is that within a sphere whose radius is about 0.4 of its atom's shortest bond.", "A label such as Ba1 counts that element's sites, in the structure's order.", "The polarisation is averaged over about 0.1 eV."], "caution": "Some of these results are doubtful; see the notes after them.", "structure": {"cell": {"a": 4.831, "b": 8.344, "c": 17.788}, "sites": [["Na", "2a", 0, 0, 0], ["Ba", "2d", 0.5, 0, 0.5], ["Ba", "8l", 0, 0.252, 0.3392], ["Pd", "4j", 0.5, 0, 0.3145]], "relaxed_in": "r²SCAN", "starting_structure": "a calculated one from the Alexandria database"}, "values": {"magnetic_order": "ferromagnetic", "kind_of_order_is_decided_in_this_method": false, "net_moment_μB_per_formula_unit": 0.46, "magnetisation_T": 0.015, "site_moments_μB": {"Ba1": 0.06}, "spin_polarisation_at_fermi_level_percent": 6, "list_of_orders": [{"order": "parallel spins", "energy_meV_per_magnetic_atom": 0}, {"order": "no moments", "energy_meV_per_magnetic_atom": 13.0}]}, "ground_state": {"method": "r²SCAN", "program": "dft", "energy_above_hull_meV_per_atom": 24}, "notes_on_the_results": {"notes": ["By their coarse meshes of k-points, the list's energies can be several meV off.", "The magnetic order is undecided, since no order with opposed spins was tried. The values are for parallel spins. DFT often gives a metal weak moments that the real one lacks, so this one's may not be real.", "This is the lowest state found from two collinear starts. The list's distances and energies, per magnetic atom, are from rougher runs with fewer k-points, on the structure relaxed from parallel spins. With the two compared states relaxed and with the full k-points, the best other state lies 9.0 meV per magnetic atom higher. Most of the moment lies outside the spheres of the atoms that count as magnetic, so these energies aren't couplings between those atoms' spins. The atoms that count as magnetic here are 1/5 of the Ba."]}}